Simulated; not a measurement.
{"formula": "MoNi2Rh6", "space_group": "C2/m", "property": "magnetic ground state among collinear orders", "method": {"name": "r²SCAN", "program": "dft", "known_error": "On metals of V to Ni other than oxides and halides in our tests, it told rightly whether a magnet has a net moment or is an antiferromagnet in 82 of 96, made strong magnets' net moments 14% too large on average, and gave moments to 13 of 22 that have no magnetic order. Its competing phases and elements may have used any of our builds. Put on one zero, their energies agreed within 0.13 meV per atom in nine of ten, but about one magnetic run in fifty ended in another state."}, "notes": ["The moments are spins alone, and a site's is that within a sphere whose radius is about 0.4 of its atom's shortest bond.", "A label such as Rh1 counts that element's sites, in the structure's order.", "Moments that are too large can reverse the polarisation's sign, as they do in iron.", "In our tests r²SCAN made most magnetic metals' net moments too large, a few by over half. A weak moment can be several times too large, and even a large one may not be real."], "caution": "Some of these results are doubtful; see the notes after them.", "values": {"magnetic_order": "ferromagnetic", "kind_of_order_is_decided_in_this_method": false, "net_moment_μB_per_formula_unit": 1.41, "magnetisation_T": 0.14, "site_moments_μB": {"Mo": -0.11, "Ni": 0.43, "Rh1": 0.21, "Rh2": 0.08, "Rh3": 0.09}, "spin_polarisation_at_fermi_level_percent": -3, "list_of_orders": [{"order": "parallel spins", "energy_meV_per_magnetic_atom": 0}, {"order": "spins opposed in 1/3 of the Ni–Ni pairs at 3.77 Å, all at 4.56 Å and none at 4.62 Å", "energy_meV_per_magnetic_atom": 0.7}, {"order": "spins opposed in none of the Ni–Ni pairs at 3.77 Å, all at 4.56 Å and none at 4.62 Å (0.1 μB on Rh)", "energy_meV_per_magnetic_atom": 3.0}, {"order": "spins opposed in none of the Ni–Ni pairs at 3.77 Å, none at 4.56 Å and all at 4.62 Å (0.1 μB on Rh)", "energy_meV_per_magnetic_atom": 5.3}]}, "structure": {"cell": {"a": 8.355, "b": 3.769, "c": 7.935, "beta": 107.6}, "sites": [["Mo", "2a", 0, 0, 0], ["Ni", "4i", 0.3336, 0, 0.7791], ["Rh", "4i", 0.0041, 0, 0.3278], ["Rh", "4i", 0.3347, 0, 0.4473], ["Rh", "4i", 0.336, 0, 0.1121]], "relaxed_in": "r²SCAN", "starting_structure": "a calculated one from the Alexandria database"}, "ground_state": {"method": "r²SCAN", "program": "dft", "energy_above_hull_meV_per_atom": 51}, "notes_on_the_results": {"notes": ["By their coarse meshes of k-points, the list's energies can be several meV off.", "The polarisation is averaged over about 0.1 eV, and is negative since it favours the minority spin.", "The magnetic order is undecided, since the lowest states are too close to rank with confidence. One of them has opposed spins and no net moment, and the values are for another. DFT often gives a metal weak moments that the real one lacks, so this one's may not be real.", "This is the lowest state found from 27 collinear starts. The list's distances and energies, per Ni, are from rougher runs with fewer k-points, on the structure relaxed from parallel spins. With the full k-points, and relaxed only where that promised a gain, the best other state lies 0.4 meV per Ni higher. The list leaves out the state without moments, which lies at +8.2."]}}